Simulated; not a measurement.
{"formula": "LiPr2OsO6", "space_group": "P2_1/c", "property": "lattice thermal conductivity", "of": {"temperature_K": 600}, "method": {"name": "the phonons' Boltzmann equation with three-phonon, four-phonon and isotope scattering but none by spins, and wave-like tunnelling between branches, on forces from r²SCAN", "program": "Our DFT code, phono3py 4.13 and FourPhonon 1.3, with our own scripts for the force constants", "known_error": "In our test of r²SCAN near 300 K on 7 crystals with such strongly damped phonons, it was typically a factor of 1.4 from the measured value, and mostly too low. None of those was a metal or a magnet, or held hydrogen."}, "notes": ["The crystal is taken as perfectly ordered, and any mixing of its elements on one kind of site, as in a solid solution, would usually lower the conductivity, and greatly if their masses differ widely.", "The conductivity is a mean over directions, for the perfect lattice as it is at 0 K, whether or not that survives to this temperature.", "The force constants were fitted to the forces in 36 randomly displaced supercells, with Born charges found by perturbation theory in our DFT code with PBEsol+U, on the crystal as relaxed in that, with a U of 2.5 eV on Os.", "The strongest bonds set the cubic forces' share, which says little of a loosely held atom.", "The carriers' medians are weighted by the heat that each mode carries, and that of the free path needn't be the product of the other two. These medians follow whichever modes still carry the heat, so more scattering can raise them.", "Branches are counted from the lowest at each wavevector.", "The phonons' mesh has 315 wavevectors, and a listed mode's share of the heat is that of all its equivalent wavevectors together. The modes nearest Γ also stand for the longer waves that the mesh misses, so their shares, and those of the lowest frequencies, depend on the mesh.", "Tunnelling between branches is in the conductivity, and is left out of the shares of the heat and of the medians.", "The 4f levels of Pr, which scatter phonons and hold heat in a real crystal, are left out.", "The heat capacity and the diffusivity too are the vibrations' alone.", "Wavevectors q are in the reciprocal axes of the conventional cell.", "Our tests of these vibrations against measurement had no crystal with a partly filled 4f shell in the core.", "The values leave out spin–orbit coupling.", "The remaining notes are on the crystal's structure and ground state.", "Pr is calculated as trivalent, with its 4f electrons held in the core, so their moment and levels are left out. Its PAW file is pslibrary's, regenerated with an added f projector that was set by agreement with VASP.", "Pr's filled 4f level can really lie above the anions' bands, and narrow the gap greatly.", "With spin–orbit coupling a gap in r²SCAN is usually too narrow, so it needn't be nearer the real one than the gap without.", "The ground state's values with spin–orbit coupling are our DFT code's without it, plus the changes that VASP finds in r²SCAN, since our DFT code can't add it with our PAW files that hold 4f electrons in the core.", "The magnetic orders were compared without spin–orbit coupling, which is strong on Os, and can change which is lowest.", "r²SCAN can choose the wrong magnetic order, or give one to a crystal that really has none."], "caution": "Some of these results are doubtful; see the notes after them.", "structure": {"cell": {"a": 5.486, "b": 5.748, "c": 9.505, "beta": 124.84}, "sites": [["Li", "2a", 0, 0, 0], ["Pr", "4e", 0.2348, 0.0622, 0.7489], ["Os", "2d", 0.5, 0, 0.5], ["O", "4e", 0.1661, 0.1917, 0.4556], ["O", "4e", 0.2636, 0.7154, 0.4517], ["O", "4e", 0.3448, 0.0248, 0.2566]], "relaxed_in": "r²SCAN", "starting_structure": "a calculated one from the Materials Project"}, "values": {"conductivity_W_per_m_K": 2.0, "conductivity_by_axis_W_per_m_K": {"a": 2.0, "b": 1.6, "c": 2.2}, "principal_conductivities_W_per_m_K": [1.6, 2.0, 2.4], "isotopically_pure_conductivity_W_per_m_K": 2.0, "conductivity_in_100_nm_grains_W_per_m_K": 1.7, "conductivity_by_axis_within_one_100_nm_grain_W_per_m_K": {"a": 1.8, "b": 1.4, "c": 1.8}, "frequency_below_which_heat_is_carried_in_100_nm_grains_cm-1": {"50%": 56, "90%": 164}, "percent_of_heat_by_the_lowest_three_branches_in_100_nm_grains": 70, "lattice_thermal_diffusivity_mm2_per_s": 0.64, "isochoric_heat_capacity_MJ_per_m3_K": 3.16, "heat_carriers": {"median_free_path_nm": 16, "median_speed_km_per_s": 2.6, "median_lifetime_ps": 4.7, "percent_of_heat_capacity_that_carries_half_the_heat": 0.53}, "frequency_below_which_heat_is_carried_cm-1": {"50%": 52, "90%": 137}, "percent_of_heat_by_frequency_cm-1": {"0 to 50": 48, "50 to 100": 36, "100 to 150": 7, "150 to 200": 2, "200 to 250": 0, "250 to 300": 0, "300 to 350": 1, "350 to 400": 1, "400 to 450": 0, "over 450": 5}, "percent_of_heat_by_branch": {"1": 21, "2": 30, "3": 24, "4": 5, "5": 3, "6": 1, "7 to 60": 16}, "modes_that_carry_the_most_heat": [{"branch": 2, "at": "q = (0, 1/7, 0)", "equivalent_wavevectors": 2, "frequency_cm-1": 27, "speed_km_per_s": 3.2, "lifetime_ps": 25, "percent_of_heat": 3.6}, {"branch": 3, "at": "q = (1/9, 0, −1/5)", "equivalent_wavevectors": 2, "frequency_cm-1": 40, "speed_km_per_s": 4.9, "lifetime_ps": 12, "percent_of_heat": 3.5}, {"branch": 2, "at": "q = (0, 0, 1/5)", "equivalent_wavevectors": 2, "frequency_cm-1": 28, "speed_km_per_s": 3.2, "lifetime_ps": 26, "percent_of_heat": 3.4}, {"branch": 3, "at": "q = (1/9, 0, 0)", "equivalent_wavevectors": 2, "frequency_cm-1": 42, "speed_km_per_s": 4.9, "lifetime_ps": 11, "percent_of_heat": 3.3}, {"branch": 3, "at": "q = (0, 0, 1/5)", "equivalent_wavevectors": 2, "frequency_cm-1": 44, "speed_km_per_s": 4.9, "lifetime_ps": 9.0, "percent_of_heat": 2.8}, {"branch": 3, "at": "q = (1/9, 1/7, −1/5)", "equivalent_wavevectors": 4, "frequency_cm-1": 55, "speed_km_per_s": 4.6, "lifetime_ps": 4.7, "percent_of_heat": 2.2}, {"branch": 3, "at": "q = (0, 1/7, 1/5)", "equivalent_wavevectors": 4, "frequency_cm-1": 60, "speed_km_per_s": 4.5, "lifetime_ps": 4.7, "percent_of_heat": 2.1}, {"branch": 1, "at": "q = (0, 0, 1/5)", "equivalent_wavevectors": 2, "frequency_cm-1": 26, "speed_km_per_s": 2.9, "lifetime_ps": 19, "percent_of_heat": 2.1}], "heat_capacity_weighted_anharmonic_linewidth_percent_of_frequency": 7.8, "that_linewidth_without_four_phonon_scattering_percent": 5.2, "cubic_forces_at_classical_thermal_displacements_percent_of_harmonic": 22, "four_phonon_percent_of_heat_carrying_phonons_scattering": 12, "tunnelling_percent_of_conductivity": 26}, "ground_state": {"method": "r²SCAN", "program": "our DFT code", "energy_above_hull_meV_per_atom": 0, "magnetic_order_without_4f_moments": "antiferromagnetic"}, "notes_on_the_results": {"notes": ["The direction of the lowest principal value lies along b.", "The forces are those of the antiferromagnetic state that was calculated, at 0 K. Its spins then have less symmetry than the crystal, so the fit averages the force constants over their domains, and misses the harmonic forces by 0.3%. Heat that the spins carry is left out, and so is their scattering of phonons. That scattering would lower the lattice's part, above all where the spins are disordered. In our test at 300 K, MnF₂, MnO and MnTe, and NiO and Fe₂O₃ with a U, came out at 0.7 to 1.4 times their measured conductivities, but Cr₂O₃ at 3.4 times.", "The conductivity would be 11% higher without four-phonon scattering, and unchanged in the relaxation-time approximation.", "Our own correction for the longest sound waves, which phono3py's mesh samples poorly, gives 13% of the conductivity.", "The grains' walls are taken to scatter every phonon. The conductivity in grains includes 0.52 W/(m K) of tunnelling, which was calculated again with the walls' scattering added to the modes' widths. The values by axis within one grain include tunnelling.", "Tunnelling isn't calculated again for the mean values without four-phonon scattering and with one isotope of each element, but is held at 0.52 W/(m K).", "By the fitted force constants, the lowest optical mode at Γ is 76 cm⁻¹, with 59% of its kinetic energy on Pr and 31% on Os; and the lowest mode of the waves that double the cell, at q = (1/2, 1/2, 1/2), is 59 cm⁻¹, with 70% of its kinetic energy on Pr and 20% on Os. A mode can be low because its atoms are heavy, so these shares needn't show which atom is held most loosely.", "At 600 K its phonons are strongly damped. Heat then also shifts their frequencies, which is left out, and can change the value by a third or more.", "A separate calculation of its harmonic spectrum, by frozen waves, found no imaginary mode at its own wavevectors.", "The remaining notes are on the crystal's structure and ground state.", "The ground state's band edges weren't searched for again with spin–orbit coupling, so its gap with that may be too wide.", "Without a U, the gap in r²SCAN of a compound with moments on an open d shell can be several times too narrow."]}, "run_times": {"this_property": ["Drawing of randomly displaced supercells: 4 s on 4 vCPUs (Intel Xeon).", "Our DFT code, r²SCAN single point, 40 runs (spin-polarised): from 33 s (120 atoms, 4 k-points) to 5.6 min (200 atoms, 12 k-points) on 16 vCPUs (AMD EPYC), summing to 55 min.", "Our DFT code, PBEsol+U single point, 2 runs (40 atoms, spin-polarised): 25 s (3×3×3 k-mesh) and 72 s (90 k-points) on 16 vCPUs (AMD EPYC).", "Our DFT code, PBEsol+U relaxation (40 atoms, 3×3×3 k-mesh, spin-polarised, 6 steps): 51 s on 16 vCPUs (AMD EPYC).", "Our DFT code, PBEsol+U single point with band energies, 2 runs (40 atoms, 90 k-points, spin-polarised): 88 s (bands at 24 k-points) and 1.8 min (bands at 93 k-points) on 16 vCPUs (AMD EPYC).", "Our DFT code, PBEsol+U DFPT permittivity and Born charges with their ground state (40 atoms, 48 k-points, 4×4×4 k-mesh for the field's response in a reduced basis, spin-polarised): 12 min on 32 vCPUs (AMD EPYC).", "phono3py and FourPhonon, phonon Boltzmann transport with three-phonon scattering and randomly sampled four-phonon processes, after a fit of force constants to given forces (20 atoms, 315 three-phonon q-points): 5.2 min on 16 vCPUs (AMD EPYC).", "Together these used 24 vCPU-hours."]}}